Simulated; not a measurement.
{"formula": "SrCa2Al6", "space_group": "P6/mmm", "property": "orbital make-up of the electronic states", "method": {"name": "r²SCAN, with Löwdin's projections of the states", "program": "our DFT code", "known_error": "In our tests on 61 crystals, our DFT code and VASP agreed within 0.05 eV on a centre and 1 point on a share nine times in ten, but another choice of orbitals often changes a share by 10 to 60% of itself, and typically moves a centre by 0.1 eV, or by 0.3 for an early metal's d and 0.7 for a metal's p."}, "notes": ["Our DFT code projects the states on free atoms' orbitals, made orthogonal by Löwdin's method, and our own script averages over energy, so counts and shares are approximate.", "A shell's centre is the mean energy of the middle 80% of its filled states, over all its element's atoms, and its marks are the means around their 10% and 90% points. Its count includes its share of the bonds, so a formally empty shell has one too.", "Energies are from the Fermi level, and states are counted down to −17 eV. A shell may have gaps between its marks, so its centre is a mean and needn't be a level. Weight in a distant band can pull a mark far out, and the centre too.", "Densities of states are of both spins, and are converged to about 5%, except beside narrow peaks and in dips. Those at the Fermi level are averaged over about 0.1 eV, so beside a steep edge they take in its tail.", "The rest of the states lies in shells that aren't named, such as most elements' outer s, or in no orbital, as between the atoms. Most metals' empty p shells aren't projected on, so their neighbours' counts and shares take in part of that weight.", "The empty d shells of Sr and Ca are projected on for the shares, and not for the counts.", "The d shells of Sr and Ca are wide enough to take in part of the neighbours' states, so their weight at the Fermi level can be too high."], "structure": {"cell": {"a": 7.988, "c": 3.942}, "sites": [["Sr", "1a", 0, 0, 0], ["Ca", "2c", "1/3", "2/3", 0], ["Al", "6k", 0.3361, 0, 0.5]], "relaxed_in": "r²SCAN", "starting_structure": "a calculated one from the Alexandria database"}, "values": {"filled_shells": {"Al 3p": {"electrons_per_atom": 2.6, "centre_eV": -2.32, "lower_mark_eV": -5.6, "upper_mark_eV": -0.5}}, "states_at_the_fermi_level_per_eV_per_atom": 0.46, "mean_states_per_eV_per_atom_in_ranges_from_the_fermi_level": {"−1.5 to 0 eV": 0.45, "−0.3 to 0 eV": 0.45, "0 to 0.3 eV": 0.43, "0 to 1.5 eV": 0.46}, "shares_at_the_fermi_level_percent": {"Al 3p": 52, "Ca 3d": 23, "Sr 4d": 16, "the rest": 10}, "states_at_the_fermi_level_per_eV_per_atom_of_its_element": {"Sr 4d": 0.64, "Ca 3d": 0.47, "Al 3p": 0.35}}, "ground_state": {"method": "r²SCAN", "program": "our DFT code", "energy_above_hull_meV_per_atom": 85, "magnetic_order": "none"}, "notes_on_the_results": {"notes": ["Within 1.5 eV of the Fermi level the density of states, per eV and atom and averaged over about 0.1 eV, is highest (0.70) at the lower end of that range. Within 1.5 eV of the Fermi level it is lowest (0.34) at −0.55 eV."]}, "run_times": {"this_property": ["Our DFT code, r²SCAN single point with density of states, 2 runs (9 atoms, 225 k-points, 1,700-point k-mesh for the density of states): 8 s each on 16 vCPUs.", "Of these, the runs added for the analysis of the shells (methods run: r²SCAN) used 2.1 vCPU-minutes.", "Of these, the runs added for the analysis of the Fermi level (methods run: r²SCAN) used 2.1 vCPU-minutes.", "A calculation may also rest on runs that weren't added for it."]}}